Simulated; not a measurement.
{"material": "amorphous Y₂O₃", "defect": "Sn in place of Y", "method": "These results are calculated by density functional theory, in the hybrid HSE06 unless a key names another functional. The film is modelled by 6 periodic cells, with no surface, which were chosen from 12 for a low energy and a wide gap. First the learned potential PET-MAD-S 1.6 quenched them from the melt at about 600 K/ps, with springs to keep hot anions from pairing. r²SCAN then aged each by keeping whichever of over 100 local disturbances lowered it, and r²SCAN+rVV10 relaxed it to zero stress. Plain r²SCAN then relaxed its atoms once more. Each site is a random Y atom of a cell. The film only relaxes about the defect, and isn't melted or annealed with it, so an impurity that was there during growth may be bonded otherwise. Our plane-wave PAW DFT code relaxed each charge at fixed volume and spin, first in r²SCAN (500 eV) from distorted starts and from the neighbouring charges' structures, and then in HSE06 (450 eV) from the best of those, at the k-point (¼, ¼, ¼), with Γ too for the band edges. Spin–orbit coupling and zero-point motion are left out. Charged cells have Kumagai and Oba's correction, and vertical levels that of Gake et al., both in our own code, with the film's dielectric constants from perturbation theory in r²SCAN, at Γ in one to three of its cells.", "known_error": "In our tests, mostly on vacancies, H and main-group guests in oxides and nitrides, a site's thermodynamic level in HSE06 moved by 0.05 eV in VASP at the same structures (root mean square), by 0.2 in a cell four times as large, and by 0.2 with 60% more starts, which moved a mean of six sites by 0.1. Most hardly moved, and a few by 1 eV or more. Those starts moved HSE06's vertical levels by 0.4 eV, and formation energies in both HSE06 and r²SCAN by 0.2, apart from two sites in Si₃N₄. Where we compared them, HSE06's gaps of such cells lay from about 1.5 eV under measured ones (SiO₂ and AlN) to about 1 over (Nb₂O₅), so whether a level near an edge is in a real film's gap isn't settled.", "check_against_measurements": "In HSE06, eleven vertical levels in amorphous oxides were 0.9 eV from measured absorption, photoemission and detrapping energies (root mean square), which misses our bar of 0.6, though an absorption also has the attraction that these leave out. The error in a change was 1.2 eV, against 2.1 for predicting none. HSE06's thermodynamic levels in two silicate glasses failed against redox potentials in melts: under 80% of pairs were in order, and changes were worse than predicting none. A melt compensates each charge and these cells don't, and the errors follow the defect's charge, by about 1 eV for each unit.", "definitions": "A level is the Fermi level at which two relaxed charges are equal in energy, whatever barrier lies between them. A vertical level keeps the atoms of its first charge, and has no attraction between electron and hole. Each method's edges are its own highest filled and lowest empty levels of the same cell with nothing added. They can be tail states, and they and the film's own traps can lie on the miscoordinated atoms that a fast quench leaves. U is the level at which a charge gains an electron less that at which it loses one. It is given only at sites where every carrier is on or beside the defect, and the spin on the Sn changes in both steps with no bond between anions made or broken, so its mean needn't be the difference of the mean levels. A carrier counts as spread if under about half of it lies in a sphere of 15 atoms' volume. So small a cell can't hold a shallow, hydrogen-like state. A state with no unpaired electron is spin-restricted. Each method has its own state of each charge, which is the lowest that it found, except that one with a spread carrier has to be 0.7 eV lower to count, and one with a carrier trapped elsewhere 0.5 eV. Charges that weren't tried can be lower, as the film itself can trap further carriers. A bond is any contact within 0.45 Å of the covalent radii's sum that no third atom bridges at over 80°. Formation energies have the Fermi level at the method's own valence edge, and exchange atoms with grey Sn and hcp Y. They leave out what the glass itself gained, where undoing the defect shows a gain. If the Sn held all the change, its formal valence would be the charge plus 3.", "charges_tried": ["+1", "0", "−1"], "sites": 5, "further_sites_left_out_as_their_cells_began_to_crystallise_in_the_search": ["site 1 of 6"], "levels": [{"charges": "+1/0", "above_valence_edge_in_hse06_ev": {"mean": 3.67, "standard_deviation": 0.31, "sites": 5}, "below_conduction_edge_in_hse06_ev": {"mean": 1.49, "standard_deviation": 0.34, "sites": 5}, "above_valence_edge_by_site_in_hse06_ev": [3.33, 3.91, 3.73, 4.0, 3.36], "above_valence_edge_in_r2scan_ev": {"mean": 2.9, "standard_deviation": 0.27, "sites": 5}}, {"charges": "0/−1", "above_valence_edge_in_hse06_ev": {"mean": 2.6, "standard_deviation": 0.33, "sites": 5}, "below_conduction_edge_in_hse06_ev": {"mean": 2.56, "standard_deviation": 0.3, "sites": 5}, "above_valence_edge_by_site_in_hse06_ev": [2.37, 3.1, 2.26, 2.59, 2.67], "above_valence_edge_in_r2scan_ev": {"mean": 1.78, "standard_deviation": 0.36, "sites": 5}}, {"charges": "+1/−1", "above_valence_edge_in_hse06_ev": {"mean": 3.13, "standard_deviation": 0.26, "sites": 5}, "below_conduction_edge_in_hse06_ev": {"mean": 2.02, "standard_deviation": 0.27, "sites": 5}, "above_valence_edge_by_site_in_hse06_ev": [2.85, 3.51, 3.0, 3.3, 3.02], "above_valence_edge_in_r2scan_ev": {"mean": 2.34, "standard_deviation": 0.22, "sites": 5}}], "vertical_levels": [{"from_charge": "+1", "to_charge": "0", "above_valence_edge_in_hse06_ev": {"mean": 5.26, "standard_deviation": 0.16, "sites": 3}, "below_conduction_edge_in_hse06_ev": {"mean": -0.05, "standard_deviation": 0.09, "sites": 3}, "above_valence_edge_by_site_in_hse06_ev": [5.19, 5.44, null, null, 5.15], "notes_on_hse06": ["At 2 of the 5 sites it lies within the conduction band.", "At 2 of the 5 sites there is no value, as a carrier lay away from the defect, the orbital nearest the gap wasn't the defect's, the changed state wasn't found on it, or a calculation failed. The mean leaves such sites out."]}, {"from_charge": "0", "to_charge": "+1", "above_valence_edge_in_hse06_ev": {"mean": 1.71, "standard_deviation": 0.26, "sites": 5}, "below_conduction_edge_in_hse06_ev": {"mean": 3.44, "standard_deviation": 0.21, "sites": 5}, "above_valence_edge_by_site_in_hse06_ev": [1.5, 2.16, 1.72, 1.57, 1.6]}, {"from_charge": "0", "to_charge": "−1", "above_valence_edge_in_hse06_ev": {"mean": 4.28, "standard_deviation": 0.31, "sites": 5}, "below_conduction_edge_in_hse06_ev": {"mean": 0.87, "standard_deviation": 0.27, "sites": 5}, "above_valence_edge_by_site_in_hse06_ev": [4.07, 4.82, 4.12, 4.25, 4.14]}, {"from_charge": "−1", "to_charge": "0", "above_valence_edge_in_hse06_ev": {"mean": 1.0, "standard_deviation": 0.29, "sites": 5}, "below_conduction_edge_in_hse06_ev": {"mean": 4.16, "standard_deviation": 0.34, "sites": 5}, "above_valence_edge_by_site_in_hse06_ev": [1.18, 0.78, 0.64, 1.08, 1.33]}], "u_by_charge_in_hse06_ev": {"0": {"mean": -1.07, "standard_deviation": 0.35, "sites": 5}}, "states_in_hse06": [{"charge": "+1", "sites_where_it_is_the_lowest_of_the_charges_tried_somewhere_in_the_gap": 5, "sites_by_unpaired_electrons": {"0": 5}, "bonds_of_the_added_Sn": {"O": {"mean_number": 5.6, "mean_length_angstrom": 2.09}}, "formation_energy_in_r2scan_ev": {"mean": 3.47, "standard_deviation": 0.53, "sites": 5}}, {"charge": "0", "sites_by_where_its_carriers_lie": {"on or beside the defect": 5}, "sites_where_it_is_the_lowest_of_the_charges_tried_somewhere_in_the_gap": 0, "sites_by_unpaired_electrons": {"1": 5}, "sites_by_element_with_most_spin": {"Sn": 5}, "spin_on_the_added_Sn_where_the_state_has_unpaired_electrons": {"mean": 0.41, "standard_deviation": 0.02, "sites": 5}, "bonds_of_the_added_Sn": {"O": {"mean_number": 4.4, "mean_length_angstrom": 2.14}}, "formation_energy_in_r2scan_ev": {"mean": 6.37, "standard_deviation": 0.32, "sites": 5}}, {"charge": "−1", "sites_by_where_its_carriers_lie": {"on or beside the defect": 5}, "sites_where_it_is_the_lowest_of_the_charges_tried_somewhere_in_the_gap": 5, "sites_by_unpaired_electrons": {"0": 5}, "bonds_of_the_added_Sn": {"O": {"mean_number": 3.2, "mean_length_angstrom": 2.13}, "Y": {"mean_number": 1.0, "mean_length_angstrom": 3.43}}, "formation_energy_in_r2scan_ev": {"mean": 8.15, "standard_deviation": 0.37, "sites": 5}}], "film": {"cells": 6, "atoms_in_a_cell": {"O": 63, "Y": 42}, "atoms_of_all_its_cells_by_number_of_bonds_in_r2scan": {"O": {"3": 35, "4": 296, "5": 45, "6": 2}, "Y": {"5": 39, "6": 160, "7": 53}}, "density_in_r2scan_rvv10_g_per_cm3": 5.09, "static_dielectric_constant_in_r2scan": 17.94, "electronic_dielectric_constant_in_r2scan": 3.91, "gap_in_hse06_ev": 5.2, "gap_in_r2scan_ev": 4.19, "cells_found_to_trap_one_hole_stably_with_nothing_added_in_hse06": "6 of 6", "level_of_that_hole_above_valence_edge_in_hse06_ev": {"mean": 0.88, "standard_deviation": 0.12, "sites": 6}, "cells_found_to_trap_one_electron_stably_with_nothing_added_in_hse06": "6 of 6", "level_of_that_electron_above_valence_edge_in_hse06_ev": {"mean": 4.74, "standard_deviation": 0.13, "sites": 6}}, "run_times": ["a batch of r²SCAN relaxations in our DFT code, 89 runs (105 atoms): 16 to 792 s each on 16 vCPUs (AMD EPYC, Intel Xeon).", "a batch of r²SCAN single points in our DFT code, 6 runs (105 atoms): 10 to 14 s each on 16 vCPUs (AMD EPYC).", "a batch of HSE06 relaxations in our DFT code, 38 runs (105 atoms): 74 to 1,179 s each on 16 vCPUs (AMD EPYC, Intel Xeon).", "a batch of HSE06 single points in our DFT code, 12 runs (105 atoms): 34 to 865 s each on 16 vCPUs (AMD EPYC)."]}